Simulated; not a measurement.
{"formula": "RbSnSeS2", "space_group": "P-1", "property": "Mössbauer parameters", "of": {"nucleus": "119Sn"}, "method": {"name": "r²SCAN+rVV10", "program": "dft", "known_error": "In our tests its isomer shifts missed 27 measured ones by 0.12 mm/s on average, and its splittings were typically a quarter off, and too large for tin(II)."}, "notes": ["The parameters are for atoms at rest. Velocities are for the γ ray of 23.87 keV. The splitting has the sign of eQVzz, for the excited level's tabulated quadrupole moment Q of −132 mb (Stone, IAEA, INDC(NDS)-0833, 2021).", "The isomer shift is against CaSnO₃ or SnO₂, from the density at the nucleus by a straight line that is fitted to the measured shifts of 27 sites. How well it ranks similar crystals hasn't been tested.", "Spin–orbit coupling is left out, which can move the gradients at and beside Sn. In our tests it moved some heavy elements' by next to nothing, and Bi's in Bi₂Se₃ by over half.", "The remaining notes are on the crystal's structure and ground state.", "The gap in r²SCAN+rVV10 is typically 20 to 30% too narrow, by our tests."], "caution": "The crystal's structure or ground state is in some doubt; see the notes after the results.", "values": {"sites": {"Sn": {"isomer_shift_mm_per_s": 1.34, "quadrupole_splitting_mm_per_s": 0.48, "Vzz_1e21_V_per_m2": -5.64, "asymmetry": 0.39, "Vzz_axis": "at 20° to its shortest bond (to S)"}}}, "structure": {"cell": {"a": 6.836, "b": 6.65, "c": 7.762, "alpha": 95.1, "beta": 116, "gamma": 107.86}, "sites": [["Rb", "2i", 0.248, 0.1894, 0.3796], ["Sn", "2i", 0.2182, 0.5191, 0.9234], ["Se", "2i", 0.3309, 0.1889, 0.9396], ["S", "2i", 0.1652, 0.6188, 0.6071], ["S", "2i", 0.2261, 0.6862, 0.2196]], "relaxed_in": "r²SCAN+rVV10", "starting_structure": "a calculated one from the Open Quantum Materials Database"}, "ground_state": {"method": "r²SCAN+rVV10", "program": "dft", "energy_above_hull_meV_per_atom": 15, "magnetic_order": "none"}, "notes_on_the_results": {"notes": ["By Löwdin's projections, Sn's valence shell holds 1.20 s and 2.02 p electrons, of which the p orbital along the axis of Vzz holds 0.68 electrons, and the two across it 0.67 each on average. These counts move charge from anions to cations, so they compare only between sites with like neighbours, and to about 0.03 electron. In our tests an imbalance of under 0.2 electron followed the gradient poorly. In a few test crystals an s electron was worth about +3.6 mm/s of shift, and a p electron −0.4.", "The remaining notes are on the crystal's structure and ground state.", "Another structure of this formula, one from OQMD in space group P-1 too but with its atoms arranged differently, lies 10 meV per atom below the crystal."]}, "run_times": {"this_property": ["r²SCAN+rVV10 single point with electric field gradients (10 atoms, 150 k-points): 16 s on 16 vCPUs (Intel Xeon).", "r²SCAN+rVV10 single point (10 atoms, 150 k-points): 19 s on 16 vCPUs (Intel Xeon).", "Together these used 9.3 vCPU-minutes."]}}